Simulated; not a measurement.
{"formula": "C36H29N3O8", "space_group": "P1", "property": "refractive index and optical absorption", "method": {"name": "r²SCAN+rVV10 by independent particles, moved to HSE06's gap, without excitons, local fields, phonons or spin–orbit coupling", "program": "dft", "known_error": "In our tests on three crystals of molecules or rare-gas atoms the refractive index was 6 to 9% too high, partly because their relaxed cells are denser than the measured ones."}, "notes": ["Local fields, which are strong in a molecule or a molecular ion, would lower the index most along its bonds, and can halve the birefringence, though they hardly changed a carbonate's.", "The onsets rest on HSE06's gap, which is too narrow in such crystals, and leave out excitons, which lower a real edge and so take back much of that error, or reverse it. In our two tests, that gap lay 0.3 and 0.4 eV above the measured edge of absorption."], "caution": "The crystal's structure or ground state is in some doubt; see the notes after the results.", "values": {"refractive_index_at_long_wavelengths": 1.82, "electronic_permittivity": 3.3, "refractive_index_at_589_nm": 1.92, "refractive_index_at_589_nm_by_polarisation": {"at 33° from c": 1.56, "at 29° from a": 2.02, "at 56° from b": 2.14}, "birefringence_at_long_wavelengths": 0.435, "birefringence_at_589_nm": 0.579, "abbe_number": null, "onset_of_direct_absorption_at_1_per_μm_eV": 2.46, "onset_above_band_gap_eV": 0.21, "onset_of_direct_absorption_at_10_per_μm_eV": 3.06, "direct_absorption_at_589_nm_per_μm": 0, "efficiency_of_an_ideal_solar_cell_0.5_μm_thick_by_direct_absorption_percent": 12.4}, "structure": {"cell": {"a": 8.006, "b": 8.113, "c": 11.901, "alpha": 83.12, "beta": 82.37, "gamma": 68.6}, "sites": [["C", "1a", 0, 0, 0], ["C", "1a", 0.012, 0.2094, 0.3419], ["C", "1a", 0.0822, 0.2502, 0.4438], ["C", "1a", 0.0763, 0.1017, 0.9034], ["C", "1a", 0.0781, 0.7757, 0.1487], ["C", "1a", 0.1853, 0.0818, 0.5154], ["C", "1a", 0.1985, 0.8309, 0.8028], ["C", "1a", 0.3292, 0.5565, 0.7027], ["C", "1a", 0.3471, 0.7072, 0.7343], ["C", "1a", 0.358, 0.9666, 0.4541], ["C", "1a", 0.3734, 0.8041, 0.4176], ["C", "1a", 0.3885, 0.2481, 0.1899], ["C", "1a", 0.3818, 0.0195, 0.8045], ["C", "1a", 0.4319, 0.0887, 0.1323], ["C", "1a", 0.4716, 0.4351, 0.6405], ["C", "1a", 0.5059, 0.0217, 0.4336], ["C", "1a", 0.5082, 0.741, 0.7037], ["C", "1a", 0.5052, 0.5408, 0.9792], ["C", "1a", 0.5331, 0.6996, 0.3606], ["C", "1a", 0.529, 0.8935, 0.7356], ["C", "1a", 0.5604, 0.6776, 0.9996], ["C", "1a", 0.6314, 0.465, 0.6099], ["C", "1a", 0.6251, 0.3953, 0.9245], ["C", "1a", 0.6522, 0.6182, 0.6406], ["C", "1a", 0.6663, 0.9172, 0.3771], ["C", "1a", 0.6799, 0.7562, 0.3399], ["C", "1a", 0.6883, 0.9238, 0.7035], ["C", "1a", 0.7357, 0.6695, 0.9639], ["C", "1a", 0.7798, 0.3371, 0.5432], ["C", "1a", 0.8016, 0.3849, 0.8895], ["C", "1a", 0.8133, 0.6518, 0.6092], ["C", "1a", 0.8258, 0.3272, 0.1949], ["C", "1a", 0.8301, 0.8033, 0.6403], ["C", "1a", 0.8555, 0.5235, 0.9093], ["C", "1a", 0.9323, 0.2284, 0.8293], ["C", "1a", 0.9638, 0.5259, 0.5419], ["H", "1a", 0.0247, 0.6879, 0.1147], ["H", "1a", 0.0967, 0.0065, 0.5434], ["H", "1a", 0.1372, 0.179, 0.942], ["H", "1a", 0.1734, 0.3208, 0.4097], ["H", "1a", 0.1991, 0.6987, 0.1898], ["H", "1a", 0.216, 0.1268, 0.5909], ["H", "1a", 0.2041, 0.5335, 0.7273], ["H", "1a", 0.2597, 0.7593, 0.4334], ["H", "1a", 0.3513, 0.0118, 0.1749], ["H", "1a", 0.4041, 0.123, 0.0434], ["H", "1a", 0.3682, 0.5476, 0.0062], ["H", "1a", 0.4582, 0.3171, 0.6153], ["H", "1a", 0.4973, 0.1472, 0.4618], ["H", "1a", 0.4657, 0.7902, 0.0422], ["H", "1a", 0.5419, 0.5737, 0.3331], ["H", "1a", 0.575, 0.0102, 0.1347], ["H", "1a", 0.5819, 0.2891, 0.9082], ["H", "1a", 0.7015, 0.0419, 0.7286], ["H", "1a", 0.7268, 0.4542, 0.1691], ["H", "1a", 0.7808, 0.961, 0.3643], ["H", "1a", 0.7645, 0.2262, 0.2149], ["H", "1a", 0.8048, 0.6734, 0.2965], ["H", "1a", 0.7786, 0.7775, 0.9767], ["H", "1a", 0.8609, 0.1531, 0.7992], ["H", "1a", 0.9359, 0.2854, 0.128], ["H", "1a", 0.9543, 0.8273, 0.6143], ["H", "1a", 0.9913, 0.5197, 0.8806], ["H", "1a", 1.0045, 0.2759, 0.7555], ["H", "1a", 0.9771, 0.8612, 0.2073], ["O", "1a", 0.0644, 0.0657, 0.304], ["O", "1a", 0.0552, 0.8097, 0.8325], ["O", "1a", 0.1073, 0.5466, 0.5136], ["O", "1a", 0.1328, 0.883, 0.056], ["O", "1a", 0.391, 0.1548, 0.8343], ["O", "1a", 0.7708, 0.2011, 0.5146], ["O", "1a", 0.8416, 0.029, 0.0261], ["O", "1a", 0.8938, 0.3551, 0.2945], ["N", "1a", 0.2258, 0.9783, 0.8351], ["N", "1a", 0.3533, 0.3748, 0.2369], ["N", "1a", 0.936, 0.3763, 0.5124]], "relaxed_in": "r²SCAN+rVV10", "starting_structure": "a measured one from the Crystallography Open Database"}, "ground_state": {"method": "r²SCAN+rVV10", "program": "dft", "energy_above_hull_meV_per_atom": 200, "magnetic_order": "none"}, "notes_on_the_results": {"notes": ["Every transition is moved up by 0.67 eV, which makes the least direct gap 2.26 eV, as in HSE06. That is also its band gap, to within 0.02 eV.", "The transition across r²SCAN+rVV10's least direct gap, at Γ, is forbidden or nearly so: its Kane energy 2|p|²/m is under 0.01 eV. The first transition at that point whose mean Kane energy is 1 eV or more lies 1.18 eV higher.", "Some polarisation reaches 1 per μm at 2.39 eV, and at 3.96 eV all of them do, a spread of 1.57 eV. The first polarisation lies at 24° from c and the last nearly perpendicular to the ab plane, 32° apart.", "Up to 9 eV, the mean ε₂, smoothed by 0.1 eV, has peaks of 2.1 at 3.3 eV, 1.2 at 4.1 eV, 4.7 at 5.8 eV and 1.6 at 7.3 eV.", "The mean index rises by 0.1212 from 656 to 486 nm, for an Abbe number of 7.6, which doesn't count, since the crystal absorbs at or near those wavelengths.", "Sunlight (AM1.5G) offers 9.9 mA/cm² above the band gap of 2.24 eV, of which a film 500 nm thick on a mirror, with no reflection at its front, absorbs 6.9. With only the radiative loss of a perfect absorber with that gap, a film's efficiency would be 12.4%.", "The remaining notes are on the crystal's structure and ground state.", "In our tests on crystals of molecules, so narrow a gap in r²SCAN+rVV10 was typically 25 to 40% narrower than HSE06's, which may itself be too narrow."]}, "run_times": {"this_property": ["HSE06 single point with band energies (76 atoms, 12 k-points, bands at 7 k-points): 1.7 min on 32 vCPUs (Intel Xeon).", "r²SCAN+rVV10 single point with independent-particle optics (76 atoms, 24 k-points, 295 bands, k·p interpolation between the k-points): 2.7 min on 16 vCPUs (Intel Xeon).", "r²SCAN+rVV10 single point with independent-particle optics (76 atoms, 24 k-points, 1 k-point for the optics, 97 empty bands): 2.3 min on 16 vCPUs (Intel Xeon).", "Together these used 2.2 vCPU-hours."]}}